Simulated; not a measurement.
{"formula": "C15H13Br2CoN5S", "space_group": "P-1", "property": "orbital make-up of the electronic states", "method": {"name": "r²SCAN+rVV10, with Löwdin's projections of the states", "program": "our DFT code", "known_error": "In our tests on 61 crystals, our DFT code and VASP agreed within 0.05 eV on a centre and 1 point on a share nine times in ten, but another choice of orbitals often changes a share by 10 to 60% of itself, and typically moves a centre by 0.1 eV, or by 0.3 for an early metal's d and 0.7 for a metal's p."}, "notes": ["Our DFT code projects the states on free atoms' orbitals, made orthogonal by Löwdin's method, and our own script averages over energy, so counts and shares are approximate.", "A shell's centre is the mean energy of the middle 80% of its filled states, over all its element's atoms, and its marks are the means around their 10% and 90% points. Its count includes its share of the bonds, so a formally empty shell has one too.", "Energies are from the valence-band top, and states are counted down to −12 eV. A shell may have gaps between its marks, so its centre is a mean and needn't be a level. Weight in a distant band can pull a mark far out, and the centre too.", "The shares of the highest filled and the lowest empty state are means over any states that are degenerate with them. Those within 0.3 eV can differ, since a flatter band nearby can outweigh that state.", "The rest of the states lies in shells that aren't named, such as most elements' outer s, or in no orbital, as between the atoms. Most metals' empty p shells aren't projected on, so their neighbours' counts and shares take in part of that weight.", "These states are calculated without spin–orbit coupling, which would split Br 4p.", "The remaining notes are on the crystal's structure and ground state.", "Without a U, the gap in r²SCAN+rVV10 of a compound with moments on an open d shell can be several times too narrow.", "r²SCAN+rVV10 can choose the wrong magnetic order, or give one to a crystal that really has none."], "caution": "Some of these results are doubtful; see the notes after them.", "values": {"filled_shells": {"Co 3d": {"electrons_per_atom": 7.3, "centre_eV": -2.1, "lower_mark_eV": -4.3, "upper_mark_eV": -0.1}, "C 2p": {"electrons_per_atom": 2.7, "centre_eV": -5.58, "lower_mark_eV": -9.8, "upper_mark_eV": -2.0}, "N 2p": {"electrons_per_atom": 2.8, "centre_eV": -5.81, "lower_mark_eV": -10.2, "upper_mark_eV": -3.0}, "H 1s": {"electrons_per_atom": 0.7, "centre_eV": -6.37, "lower_mark_eV": -9.9, "upper_mark_eV": -4.1}, "S 3p": {"electrons_per_atom": 4.4, "centre_eV": -2.54, "lower_mark_eV": -5.9, "upper_mark_eV": -0.5}, "Br 4p": {"electrons_per_atom": 5.6, "centre_eV": -1.75, "lower_mark_eV": -3.3, "upper_mark_eV": -0.7}}, "shares_within_0.3_eV_of_the_valence_band_top_percent": {"Co 3d": 65, "Br 4p": 21, "S 3p": 7, "C 2p": 3, "N 2p": 2, "the rest": 1}, "shares_within_0.3_eV_of_the_conduction_band_bottom_percent": {"N 2p": 62, "C 2p": 17, "Co 3d": 15, "Br 4p": 2, "S 3p": 1, "the rest": 3}, "shares_of_the_highest_filled_state_percent": {"Co 3d": 62, "Br 4p": 15, "S 3p": 15, "N 2p": 4, "C 2p": 3, "the rest": 1}, "shares_of_the_lowest_empty_state_percent": {"N 2p": 66, "C 2p": 19, "Co 3d": 9, "Br 4p": 1, "H 1s": 1, "the rest": 4}}, "structure": {"cell": {"a": 8.343, "b": 8.849, "c": 13.58, "alpha": 77.6, "beta": 80.09, "gamma": 68.91}, "sites": [["Co", "2i", 0.1798, 0.1086, 0.1832], ["C", "2i", 0.0169, 0.7142, 0.2422], ["C", "2i", 0.0494, 0.777, 0.319], ["C", "2i", 0.086, 0.1451, 0.614], ["C", "2i", 0.1526, 0.2707, 0.7639], ["C", "2i", 0.1886, 0.8654, 0.8466], ["C", "2i", 0.2063, 0.6027, 0.6613], ["C", "2i", 0.2113, 0.3729, 0.9868], ["C", "2i", 0.2551, 0.1301, 0.6226], ["C", "2i", 0.2652, 0.6829, 0.5708], ["C", "2i", 0.2906, 0.1939, 0.698], ["C", "2i", 0.3195, 0.5282, 0.7352], ["C", "2i", 0.3611, 0.8432, 0.8635], ["C", "2i", 0.4328, 0.687, 0.5555], ["C", "2i", 0.4567, 0.3873, 0.3689], ["C", "2i", 0.4869, 0.5325, 0.7226], ["N", "2i", 0.0513, 0.8801, 0.8324], ["N", "2i", 0.1511, 0.286, 0.9402], ["N", "2i", 0.1866, 0.3341, 0.8436], ["N", "2i", 0.2619, 0.4484, 0.8304], ["N", "2i", 0.2804, 0.4745, 0.9182], ["H", "2i", 0.0614, 0.0918, 0.5559], ["H", "2i", 0.0746, 0.6026, 0.6749], ["H", "2i", 0.1188, 0.6572, 0.1871], ["H", "2i", 0.1802, 0.7695, 0.3242], ["H", "2i", 0.1786, 0.7445, 0.5126], ["H", "2i", 0.3272, 0.3814, 0.3805], ["H", "2i", 0.3603, 0.0655, 0.5717], ["H", "2i", 0.3617, 0.9378, 0.9035], ["H", "2i", 0.4219, 0.1793, 0.708], ["H", "2i", 0.4148, 0.7235, 0.91], ["H", "2i", 0.4414, 0.849, 0.7912], ["H", "2i", 0.4311, 0.5263, 0.2167], ["H", "2i", 0.4763, 0.75, 0.4842], ["S", "2i", 0.2069, 0.3576, 0.115], ["Br", "2i", 0.237, 0.0842, 0.354], ["Br", "2i", 0.3802, 0.878, 0.1176]], "relaxed_in": "r²SCAN+rVV10", "starting_structure": "a measured one from the Crystallography Open Database"}, "ground_state": {"method": "r²SCAN+rVV10", "program": "our DFT code", "energy_above_hull_meV_per_atom": 319, "magnetic_order": "antiferromagnetic", "kind_of_order_is_decided_in_this_method": false}, "notes_on_the_results": {"notes": ["What a shell has below the lowest energy that is counted, as in the 2s bands of N, O and F, is left out, so its count can be short. That limit may run through a band here, so the marks and centres of N 2p may depend on it.", "The remaining notes are on the crystal's structure and ground state.", "The magnetic order is undecided, since the lowest states are too close to rank with confidence."]}, "run_times": {"this_property": ["Our DFT code, r²SCAN+rVV10 single point with density of states (74 atoms, 36 k-points, 245-point k-mesh for the density of states, spin-polarised): 29 min on 16 vCPUs (Intel Xeon)."]}}